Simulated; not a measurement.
{"formula": "Sr2Sn(OH)8", "space_group": "P2_1/c", "property": "surface energy and band edges", "of": {"face": "(0 1 0)", "termination": "H, with O at 0.35 Å beneath it as cut"}, "method": {"name": "r²SCAN on a slab, with HSE06 for the band edges that are marked so", "program": "dft", "known_error": "In our tests on ten faces, ionisation energies were on average 0.4 eV off in HSE06 and 0.8 in r²SCAN, and up to 1.1 and 1.7 too low (MgO), and seven faces' affinities 0.3 and 0.4 eV off on average, and up to 0.9 and 1.2; the surface energy is untested."}, "notes": ["The band edges are the crystal's own, and leave out the face's states in the gap.", "The cut isn't flat, but goes round some atoms.", "The cut breaks 11.9 Sr–O (2.49 to 2.74 Å) bonds per nm², besides 5.9 H···O (1.98 Å) hydrogen bonds, for the two new faces together.", "The slab is bare and stoichiometric. A learned potential (PET-OMat) chose its cut and starting positions, from which r²SCAN relaxed it, with its middle held. A reconstruction may have been missed.", "The values leave out spin–orbit coupling.", "The remaining notes are on the crystal's structure and ground state.", "The gap in r²SCAN is typically 20 to 30% too narrow, by our tests."], "caution": "Some of these results are doubtful; see the notes after them.", "structure": {"cell": {"a": 5.998, "b": 11.065, "c": 6.102, "beta": 112.88}, "sites": [["Sr", "4e", 0.2738, 0.1294, 0.6044], ["Sn", "2a", 0, 0, 0], ["O", "4e", 0.0159, 0.1723, 0.8702], ["O", "4e", 0.1175, 0.5605, 0.2442], ["O", "4e", 0.3524, 0.0268, 0.2402], ["O", "4e", 0.4435, 0.7267, 0.4706], ["H", "4e", 0.144, 0.6997, 0.7365], ["H", "4e", 0.2397, 0.6241, 0.3257], ["H", "4e", 0.3624, 0.7416, 0.0673], ["H", "4e", 0.4231, 0.0858, 0.1686]], "relaxed_in": "r²SCAN", "starting_structure": "a measured one from the Crystallography Open Database", "slab": {"atoms": 76, "thickness_A": 22.1, "surface_cell": {"a": 6.0, "b": 6.1, "gamma": 112.9}}}, "values": {"surface_energy_J_per_m2": 0.43, "ionisation_energy_eV": 6.02, "electron_affinity_eV": 1.38, "ionisation_energy_hse06_eV": 6.84, "electron_affinity_hse06_eV": 1.06, "gap_at_face_eV": 4.34, "filled_surface_states_above_valence_top_eV": 0.3, "tensile_surface_stress_averaged_over_directions_N_per_m": 0.5, "outer_atoms_move_out_from_slab_middle_A": {"H": 0.28}}, "ground_state": {"method": "r²SCAN", "program": "dft", "energy_above_hull_meV_per_atom": 0, "magnetic_order": "none"}, "notes_on_the_results": {"notes": ["Relaxing moves H atoms by up to 1.1 Å, so the values are of a face that has rearranged, and may no longer end as it was cut.", "The remaining notes are on the crystal's structure and ground state.", "Learned potentials relaxed some other structures of this formula and put them higher, and DFT didn't calculate them, so one may still be lower."]}, "run_times": {"this_property": ["The learned potential PET-OMat, first guess at the structure, which DFT may not use (38 atoms): 8 s on 4 vCPUs (Intel Xeon).", "The learned potential PET-OMat, screening and relaxations of candidate slabs, 4 runs: from 2.8 min (at most 128 atoms, 1 face) to 12 min (at most 128 atoms, 10 faces) on 16 vCPUs (Intel Xeon), summing to 30 min.", "r²SCAN relaxation in a fixed cell, 8 runs (cell with vacuum): from 22 s (38 atoms, 9 k-points, 7 steps) to 2.7 min (114 atoms, 6 k-points, 11 steps) on 16 vCPUs (Intel Xeon), summing to 9.4 min.", "r²SCAN single point, 13 runs: from 12 s (38 atoms, 40 k-points) to 63 s (114 atoms, 8 k-points, cell with vacuum) on 16 vCPUs (Intel Xeon), summing to 7.7 min.", "r²SCAN single point (38 atoms, 6 k-points, cell with vacuum): 30 s on 4 vCPUs (Intel Xeon).", "r²SCAN single point with band energies, 4 runs (cell with vacuum): from 87 s (114 atoms, 8 k-points, bands at 14 k-points) to 3.4 min (114 atoms, 8 k-points, bands at 18 k-points) on 16 vCPUs (Intel Xeon), summing to 8.2 min.", "r²SCAN single point with band energies, 2 runs (38 atoms, 18 k-points, bands at 1 k-point): 17 s each on 4 vCPUs (Intel Xeon).", "HSE06 single point with band energies (38 atoms, 18 k-points, bands at 2 k-points): 22 s on 16 vCPUs (Intel Xeon).", "HSE06 single point, 3 runs (cell with vacuum): from 54 s (38 atoms, 6 k-points) to 1.7 min (76 atoms, 6 k-points) on 16 vCPUs, summing to 4.1 min.", "Together these used 16 vCPU-hours.", "These runs were for 4 cuts of its faces together."]}}